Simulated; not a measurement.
{"formula": "Ga2V3O8", "space_group": "C2/c", "property": "orbital make-up of the electronic states", "method": {"name": "r²SCAN+U (U = 1 eV on V), with Löwdin's projections of the states", "program": "our DFT code", "known_error": "In our tests on eleven compounds of Cr to Ni, VASP's U, which acts on other orbitals than our DFT code's, gave the d states 1 to 9 points more of the valence edge, in one made the lowest empty state another band's, and moved the d states' centre up by up to 0.4 eV and the anion's p down by up to 0.6 in the five where those were compared, while another choice of orbitals often changes a share by 10 to 60% of itself."}, "notes": ["Our DFT code projects the states on free atoms' orbitals, made orthogonal by Löwdin's method, and our own script averages over energy, so counts and shares are approximate.", "A shell's centre is the mean energy of the middle 80% of its filled states, over all its element's atoms, and its marks are the means around their 10% and 90% points. Its count includes its share of the bonds, so a formally empty shell has one too.", "What a shell has below the lowest energy that is counted, as in the 2s bands of N, O and F, is left out, so its count can be short.", "Energies are from the valence-band top, and states are counted down to −12 eV, or −17 for Ga 4s. A shell may have gaps between its marks, so its centre is a mean and needn't be a level. Weight in a distant band can pull a mark far out, and the centre too.", "The U lowers the filled states of the shell that it acts on and raises the empty ones, so these figures depend on its size.", "The shares of the highest filled and the lowest empty state are means over any states that are degenerate with them. Those within 0.3 eV can differ, since a flatter band nearby can outweigh that state.", "The rest of the states lies in shells that aren't named, such as most elements' outer s, or in no orbital, as between the atoms. Most metals' empty p shells aren't projected on, so their neighbours' counts and shares take in part of that weight.", "The remaining notes are on the crystal's structure and ground state.", "In our tests on oxides, the gap in r²SCAN with a U missed measured ones by 0.5 eV on average, and was about as often too wide as too narrow.", "r²SCAN+U can choose the wrong magnetic order, or give one to a crystal that really has none.", "With a U, an order of the d orbitals can distort a crystal far more than it really does."], "caution": "The crystal's structure or ground state is in some doubt; see the notes after the results.", "structure": {"cell": {"a": 5.902, "b": 11.497, "c": 8.255, "beta": 90.3}, "sites": [["Ga", "8f", 0.2472, 0.129, 0.3867], ["V", "4c", 0.25, 0.25, 0], ["V", "4e", 0, 0.3897, 0.25], ["V", "4e", 0, 0.8833, 0.25], ["O", "8f", 0.002, 0.3659, 0.4753], ["O", "8f", 0.0062, 0.1333, 0.9864], ["O", "8f", 0.24, 0.4974, 0.2397], ["O", "8f", 0.2488, 0.2582, 0.2464]], "relaxed_in": "r²SCAN+U (U = 1 eV on V)", "starting_structure": "a calculated one from the Alexandria database"}, "values": {"filled_shells": {"Ga 4s": {"electrons_per_atom": 0.5, "centre_eV": -7.66, "lower_mark_eV": -8.3, "upper_mark_eV": -4.4}, "Ga 4p": {"electrons_per_atom": 0.7, "centre_eV": -5.71, "lower_mark_eV": -6.8, "upper_mark_eV": -3.5}, "V 3d": {"electrons_per_atom": 3.0, "centre_eV": -3.02, "lower_mark_eV": -6.4, "upper_mark_eV": -0.3}, "O 2p": {"electrons_per_atom": 5.0, "centre_eV": -4.5, "lower_mark_eV": -6.8, "upper_mark_eV": -2.6}}, "shares_within_0.3_eV_of_the_valence_band_top_percent": {"V 3d": 77, "O 2p": 20, "Ga 4p": 1, "Ga 4s": 1, "the rest": 1}, "shares_within_0.3_eV_of_the_conduction_band_bottom_percent": {"V 3d": 79, "O 2p": 17, "Ga 4p": 1, "Ga 4s": 1, "the rest": 2}, "shares_of_the_highest_filled_state_percent": {"V 3d": 75, "O 2p": 23, "the rest": 1}, "shares_of_the_lowest_empty_state_percent": {"V 3d": 78, "O 2p": 15, "Ga 4s": 3, "Ga 4p": 2, "the rest": 2}, "other_spins_edge_below_the_valence_band_top_eV": 0.09, "other_spins_edge_above_the_conduction_band_bottom_eV": 0.75, "top_and_bottom_have_opposite_spins": true}, "ground_state": {"method": "r²SCAN+U", "program": "our DFT code", "energy_above_hull_meV_per_atom": 27, "magnetic_order": "ferrimagnetic", "kind_of_order_is_decided_in_this_method": false}, "notes_on_the_results": {"notes": ["The remaining notes are on the crystal's structure and ground state.", "The crystal's relaxation began in space group Cmce with 26 atoms in the primitive cell, and didn't keep that symmetry.", "The magnetic order is undecided, since the lowest states are too close to rank with confidence.", "The gap depends on the order: in r²SCAN+U and on the same k-points, another state, with opposed spins and no net moment, has a gap that is 0.11 eV wider.", "Against the structure on which the magnetic orders were first compared, the lowest one's relaxation shifts atoms by up to 0.07 Å.", "The electrons with a U may settle in several states, and this is the lowest that a search found in this cell."]}, "run_times": {"this_property": ["Our DFT code, r²SCAN+U single point with density of states (26 atoms, 144 k-points, 847-point k-mesh for the density of states, spin-polarised): 2.7 min on 16 vCPUs (AMD EPYC)."]}}